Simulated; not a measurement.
{"fragment": "SiH3SiH2SiH2", "formula": "Si3H7", "covered_by": "Si*, 14 in the cell, or 14.4 a nm²", "face": "CsCl-type RuSi(110)", "about": "Part of a network of reactions for the thermal atomic layer deposition of RuSi on itself. The slab was cut from the crystal at rev-vdW-DF2's lattice (a = 2.931 Å), and is 6.3 Å thick, with its lowest 50% of atoms held and Ru and Si outermost. In rev-vdW-DF2 it had the lowest surface energy of 8 endings of 5 low-index faces that aren't polar, each in its smallest cell, at chemical potentials midway between those of the film's equilibria with its two neighbouring solids. In rev-vdW-DF2's tests of this slab with Cl, CO and an adatom, a finer k-mesh than the energies' moved an energy of adsorption by up to 0.03 eV (1.5%), a wider cell (where the site was the same) by 0.02 eV (1.1%), and more held layers by 0.04 eV (2.2%), where the percentages are of those energies' mean size. The film is taken to be this form of the crystal, though it may grow in another, or be amorphous.", "method": "Plane-wave PAW DFT in our DFT code. rev-vdW-DF2 made the structures and vibrations, from starts that learned potentials proposed, and r²SCAN+rVV10, optB88-vdW and RPBE are single points on those structures. optB88-vdW is close kin to rev-vdW-DF2, so their agreement shows little. RPBE has no dispersion, so it binds large fragments too weakly, to the slab and to each other. A star marks what is adsorbed. Energies are electronic, with no zero-point energy unless they say so. PET-MAD ran with D3 dispersion. The slab is Ru32Si32, with its lowest 32 atoms held, in a cell of 0.97 nm² by 27.5 Å, with a dipole correction. Its k-mesh is 2×2 shifted for structures and 3×3 for energies, which are extrapolated from a Gaussian smearing of 0.2 eV. Each energy had a search for lower electronic states. rev-vdW-DF2's also tested for a magnet, and the other methods have spin only where it found one. In a bond or a structure the slab's atoms are marked (s) and the layer's (l), and z is from the slab's highest atom under the layer alone. Atoms count as bonded within 1.22 times the sum of their covalent radii plus 0.1 Å, and hollows of different stacking aren't told apart. Wavenumbers are with the slab held still, so by the reduced mass the stretch of a bond to one of its atoms is too low, by up to about half where that atom is much the lighter. The layer is held still too, so the stretch of a heavy atom's bond to one of its light atoms can be several times too low. The layer serves as the surface. Its atoms stay near their places in the lowest arrangement found in which all touch the slab, and none of the slab's moves by over about 1.8 Å. Each energy is taken against that layer alone. Whatever the equation names is added to the whole layer. Whether such a layer would form, or last at a process's temperature, isn't tested here.", "the_layer_alone_in_rev-vdW-DF2": {"copies_by_their_bonds": {"Si to 1 Ru and 1 Si": 10, "Si to 2 Ru and 1 Si": 4}, "contacts_of_bonding_length_between_copies": {"Si–Si": 22}}, "known_errors": ["Against 9 binding energies of H, O and small molecules on Ru, Rh and Ir, derived from measurements, the mean absolute error was 0.33 eV (29% of the mean size) in rev-vdW-DF2, 0.49 (43%) in r²SCAN+rVV10, 0.33 (29%) in optB88-vdW and 0.29 (25%) in RPBE. In rev-vdW-DF2, all of them were too strong. RPBE's error is mostly that of NH₃ and two alkanes, which it binds too weakly or not at all. In rev-vdW-DF2, 7 differences between them of over 0.2 eV (0.61 on average) were 25% off, and 100% had the right sign. So rev-vdW-DF2 missed our pass mark (0.2 eV and 25%, with differences under 50% off and 85% right in sign). Trends between faces are barely tested. No measured case had a halogen, a precursor or a large ligand, or was on Mo or a compound.", "That check is of clean faces. Among spectators only two values were checked, water's binding among O on Ru and CO's barrier to burning among O on Rh (with 0.44 of a layer, against the measured 0.5), and the mean absolute error was 0.18 eV (20% of the mean size) in rev-vdW-DF2, 0.33 (37%) in r²SCAN+rVV10, 0.18 (21%) in optB88-vdW and 0.27 (30%) in RPBE. These are too few for a pass.", "A lower arrangement may exist. A fragment that is no step's reactant has seldom had such a start.", "Of 161 random states and tops on covered faces, a search twice as long from another seed found one lower by over 0.1 eV for 29 (18%), by 1.12 eV at most, and only a higher one for 25. It found one for 1 of the 2 that had none.", "In 14 random cases with no spin in the narrower cells, VASP's r²SCAN+rVV10 gave the saddles' heights over their two ends within 0.008 eV of this program's on average (1.0% of their mean size), and 0.04 eV at worst."], "search": "The learned potential PET-MAD relaxed 112 starts, and then 64 changes to the lowest. Another learned potential relaxed the lowest again, with more starts. DFT relaxed 5 of the proposed structures.", "reaction": "3 SiH4(g) → SiH3SiH2SiH2* + 2.5 H2(g)", "its_energy_eV": {"covered": {"rev-vdW-DF2": -0.57, "r²SCAN+rVV10": -0.47, "optB88-vdW": -0.72, "RPBE": 0.25, "range": "0.97 eV, 193% of their mean size (0.25 eV without RPBE)", "signs": "differ, but only by RPBE's"}, "clean": {"rev-vdW-DF2": -3.32, "r²SCAN+rVV10": -3.55, "optB88-vdW": -2.93, "RPBE": -1.91}}, "rise_from_the_clean_face_eV": {"rev-vdW-DF2": 2.75, "r²SCAN+rVV10": 3.08, "optB88-vdW": 2.21, "RPBE": 2.16, "range": "0.92 eV, 36% of their mean size (0.87 eV without RPBE)", "signs": "agree"}, "in_rev-vdW-DF2": {"bonded": "Si to 1 Si", "bonded_on_the_clean_face": "Si to 2 Ru (×3); H to 1 Ru", "bonds_to_the_slab_Å": {"Si1–Si(l)": [2.36]}, "own_bonds_Å": {"Si1–H2": 1.5, "Si1–H3": 1.5, "Si1–Si4": 2.35, "Si4–H5": 1.5, "Si4–H6": 1.5, "Si4–Si7": 2.35, "Si7–H8": 1.5, "Si7–H9": 1.5, "Si7–H10": 1.5}, "bader_charge_e": -0.04, "bader_charges_e": {"Si1": 1.28, "Si4": 1.26, "Si7": 1.93}, "work_function_eV": {"the_layer_alone": 4.31, "with_it": 4.46}, "wavenumbers_cm-1": "41 42 60 76 99 124 155 259 352 369 391 441 476 485 588 621 654 703 846 876 897 904 915 2094 2098 2109 2119 2124 2139 2147", "structure_Å": "Si1 0.00 0.00 5.22; H2 -0.40 -1.23 5.97; H3 1.43 0.31 5.56; Si4 -1.40 1.77 5.87; H5 -1.21 2.93 4.93; H6 -1.02 2.25 7.24; Si7 -3.66 1.11 5.93; H8 -4.58 2.26 5.68; H9 -3.95 0.55 7.29; H10 -3.94 0.04 4.93; Si(l) -0.15 -0.39 2.89"}, "doubts": ["Some of these results are doubtful; see the notes after them."], "notes_on_the_results": {"doubts": ["SiH3SiH2SiH2* moves an atom of the slab or the layer by 0.83 Å, so it doesn't simply lie on the face as that was cut."]}, "run_times": ["a search for a fragment's layers with the learned potential PET-MAD (84 atoms): 1,604 s on 16 vCPUs (AMD EPYC).", "anneals by molecular dynamics, and relaxations with a learned potential, and not DFT (78 atoms): 102 s on one shared H100.", "relaxations with a learned potential, and not DFT, 2 runs (78 to 88 atoms): 2 to 12 s each on one shared H100.", "rev-vdW-DF2 relaxation of a slab in our DFT code, 10 runs (78 to 88 atoms): 53 to 204 s each on 16 vCPUs (AMD EPYC, Intel Xeon).", "rev-vdW-DF2 single point on a slab in our DFT code, with a search for lower electronic states, 4 runs (78 to 88 atoms): 35 to 256 s each on 16 vCPUs (AMD EPYC, Intel Xeon).", "a search for a fragment's poses with the learned potential PET-MAD (88 atoms): 419 s on 16 vCPUs (AMD EPYC).", "r²SCAN+rVV10 single point on a slab in our DFT code, with a search for lower electronic states, 2 runs (78 to 88 atoms): 106 to 134 s each on 16 vCPUs (Intel Xeon).", "optB88-vdW single point on a slab in our DFT code, with a search for lower electronic states, 2 runs (78 to 88 atoms): 30 to 41 s each on 16 vCPUs (AMD EPYC).", "RPBE single point on a slab in our DFT code, with a search for lower electronic states, 2 runs (78 to 88 atoms): 29 to 43 s each on 16 vCPUs (AMD EPYC, Intel Xeon).", "rev-vdW-DF2 force constants of an adsorbate by finite differences in our DFT code, 2 runs (88 atoms): 372 to 1,052 s each on 16 vCPUs (Intel Xeon)."]}